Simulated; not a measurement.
{"series": "Al in place of Si at the grain boundaries of TiSi2 (C54)", "what_changes": "the boundary", "about": "These values are gathered from the members' own records, and the series may have further members that aren't given here. A pair of members is compared in the methods that have both. The methods disagree on it if two put it in opposite orders, each by more than any stated margin, and it's otherwise too close to tell if one is within that margin. Signs are counted likewise. A percentage is null where the mean size is within the margin. Agreement between methods doesn't show that they're right.", "quantities": [{"quantity": "segregation energy, in eV: the guest's lowest form at the boundary less its lowest in the bulk, so negative where it's bound", "methods_and_checks": ["r²SCAN relaxations, from a learned potential's search, with the other methods as single points on those structures, scaled to their own lattices. They're at 0 K, with one guest in a small periodic cell. A guest is kept to its named sort of site, in the bulk too, though it may prefer another. In our tests on 6 cases in conducting compounds, twice the area moved the lowest segregation energy by 0.03 eV on average (3% of the mean size, and at most 0.05 eV), and the change in the work of separation by 0.02 eV on average (2% of the mean size, and at most 0.03 eV). Harder searches on other potentials found a form over 0.05 eV lower, in the bulk or at the boundary, in 1 of 20 random cases, and on the faces in 1 of 20. The wider cells were of NiAl, RuAl and TiN, the searches were in those, ZrN and TaN, and neither had a silicide or an antisite. Too few measurements could be compared to pass or fail our segregation energies in conducting compounds. Against the only one, a loosely measured free energy in NiAl, r²SCAN bound the guest too strongly, by 438% of the measured size."], "members": [{"member": "(011) twin boundary", "r²SCAN": 0.01, "PBEsol": 0.0, "RPBE": 0.0}, {"member": "(101) twin boundary", "r²SCAN": -0.29, "PBEsol": -0.26, "RPBE": -0.24}, {"member": "(131) twin boundary", "r²SCAN": -0.21, "PBEsol": -0.26, "RPBE": -0.21}, {"member": "(113) twin boundary", "r²SCAN": -0.69, "PBEsol": -0.71, "RPBE": -0.64}], "agreement": {"margin": 0.05, "all methods": {"on_each_member's_sign": {"agree": 3, "disagree": 0, "too_close_to_tell": 1}, "on_each_pair's_order": {"agree": 5, "disagree": 0, "too_close_to_tell": 1}}, "PBEsol against r²SCAN": {"on_each_member's_sign": {"agree": 3, "disagree": 0, "too_close_to_tell": 1}, "on_each_pair's_order": {"agree": 5, "disagree": 0, "too_close_to_tell": 1}, "mean_difference": -0.0125, "mean_absolute_difference_as_percent_of_the_mean_size": 9.2, "mean_absolute_difference_in_changes_between_members_as_percent_of_their_mean_size": 11.5}, "RPBE against r²SCAN": {"on_each_member's_sign": {"agree": 3, "disagree": 0, "too_close_to_tell": 1}, "on_each_pair's_order": {"agree": 5, "disagree": 0, "too_close_to_tell": 1}, "mean_difference": 0.0225, "mean_absolute_difference_as_percent_of_the_mean_size": 9.2, "mean_absolute_difference_in_changes_between_members_as_percent_of_their_mean_size": 10.6}}}, {"quantity": "change in the ideal work of separation, in eV for each guest, when the boundary is parted into two free faces, with the guest in its lowest form on or just under either face", "methods_and_checks": ["r²SCAN relaxations, from a learned potential's search, with the other methods as single points on those structures, scaled to their own lattices. They're at 0 K, with one guest in a small periodic cell. A guest is kept to its named sort of site, in the bulk too, though it may prefer another. In our tests on 6 cases in conducting compounds, twice the area moved the lowest segregation energy by 0.03 eV on average (3% of the mean size, and at most 0.05 eV), and the change in the work of separation by 0.02 eV on average (2% of the mean size, and at most 0.03 eV). Harder searches on other potentials found a form over 0.05 eV lower, in the bulk or at the boundary, in 1 of 20 random cases, and on the faces in 1 of 20. The wider cells were of NiAl, RuAl and TiN, the searches were in those, ZrN and TaN, and neither had a silicide or an antisite. Too few measurements could be compared to pass or fail our changes to cohesion in conducting compounds. r²SCAN had the right sign for 0 of 2 guests that mechanical tests find to strengthen NiAl's boundaries, or for 2 of 2 with the guest left where the cut finds it. No other compound was checked."], "members": [{"member": "(011) twin boundary", "note": "Relaxed again without the guest, the host of the lowest form on the faces ends in another form, 0.14 eV below the clean parted cell in r²SCAN. The guest's energies there count from that host. If it takes that form only once the guest has gone, they're too high by as much.", "r²SCAN": -0.27, "PBEsol": -0.37, "RPBE": -0.24}, {"member": "(101) twin boundary", "note": "The host's moves on the faces count from a stored cell, which moves by up to 0.6 Å with no guest. In r²SCAN, on the faces, the cell without the guest is magnetic, which may be an artefact.", "r²SCAN": -0.19, "PBEsol": -0.41, "RPBE": -0.21}, {"member": "(131) twin boundary", "r²SCAN": -0.19, "PBEsol": -0.2, "RPBE": -0.15}, {"member": "(113) twin boundary", "note": "So its faces are metastable, and the value of a guest that disturbs them is unsure by up to about 0.5 eV. ", "r²SCAN": 0.1, "PBEsol": 0.09, "RPBE": 0.12}], "agreement": {"margin": 0.05, "all methods": {"on_each_member's_sign": {"agree": 4, "disagree": 0}, "on_each_pair's_order": {"agree": 4, "disagree": 0, "too_close_to_tell": 2}}, "PBEsol against r²SCAN": {"on_each_member's_sign": {"agree": 4, "disagree": 0}, "on_each_pair's_order": {"agree": 4, "disagree": 0, "too_close_to_tell": 2}, "mean_difference": -0.085, "mean_absolute_difference_as_percent_of_the_mean_size": 45.3, "mean_absolute_difference_in_changes_between_members_as_percent_of_their_mean_size": 64.9}, "RPBE against r²SCAN": {"on_each_member's_sign": {"agree": 4, "disagree": 0}, "on_each_pair's_order": {"agree": 4, "disagree": 0, "too_close_to_tell": 2}, "mean_difference": 0.0175, "mean_absolute_difference_as_percent_of_the_mean_size": 14.7, "mean_absolute_difference_in_changes_between_members_as_percent_of_their_mean_size": 17.1}}}]}